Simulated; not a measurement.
{"formula": "SrBiSbO6", "space_group": "P-31c", "property": "dielectric response", "method": {"name": "r²SCAN perturbation theory, at 0 K", "program": "dft", "known_error": "In our tests of r²SCAN on salts of Pb or Bi, without spin–orbit coupling, the static permittivity was typically 17% from the measured one and up to 68% (12 crystals), and no electronic permittivity under 10 was compared with a measurement."}, "notes": ["The indices and the reflectance, at normal incidence, hold well below the gap and above the vibrations, and the polarisability is by Clausius and Mossotti's relation. A single permittivity is a mean over directions, and the single index and the reflectance follow from the mean electronic permittivity. The principal indices are listed lowest first, and the birefringence is their spread.", "Tensors have x along a and y in the plane of a and b, and a Born tensor is that of the atom at its site's listed position, with a row for each direction of the field.", "The listed frequencies are harmonic, at Γ and transverse, with each degenerate set given once. Stability away from Γ wasn't calculated.", "The remaining notes are on the crystal's structure and ground state.", "The gap in r²SCAN is typically 20 to 30% too narrow, by our tests."], "values": {"static_permittivity": 9.82, "electronic_permittivity": 3.67, "ionic_permittivity": 6.15, "refractive_index": 1.92, "principal_refractive_indices": [1.735, 2.0, 2.0], "birefringence": 0.264, "reflectance_below_the_gap": 0.099, "electronic_polarisability_Å3_per_formula_unit": 15.4, "static_permittivity_tensor": [[11.0, 0, 0], [0, 11.0, 0], [0, 0, 7.38]], "electronic_permittivity_tensor": [[4.0, 0, 0], [0, 4.0, 0], [0, 0, 3.01]], "born_charges_e": [{"site": "Sr", "mean": 2.71, "tensor": [[2.47, 0.11, 0], [-0.11, 2.47, 0], [0, 0, 3.17]]}, {"site": "Bi", "mean": 4.26, "tensor": [[4.98, 0, 0], [0, 4.98, 0], [0, 0, 2.83]]}, {"site": "Sb", "mean": 4.35, "tensor": [[5.28, 0, 0], [0, 5.28, 0], [0, 0, 2.49]]}, {"site": "O", "mean": -1.89, "tensor": [[-2.31, -0.47, 0.07], [-0.39, -1.93, -0.31], [0.23, -0.38, -1.41]]}], "infrared_active_frequencies_cm-1": [109, 116, 124, 132, 175, 242, 252, 283, 458, 482, 515, 519, 569, 615], "permittivity_that_each_adds": [0.0, 0.19, 1.08, 0.88, 0.1, 0.01, 0.97, 0.97, 0.13, 1.36, 0.04, 0.28, 0.09, 0.04], "other_optical_frequencies_cm-1": [56, 78, 116, 175, 193, 250, 258, 270, 287, 291, 465, 491, 519, 544, 586, 589, 619, 632, 642, 644], "highest_polar_longitudinal_frequency_cm-1": 649}, "structure": {"cell": {"a": 5.435, "c": 10.744}, "sites": [["Sr", "2b", 0, 0, 0], ["Bi", "2c", "1/3", "2/3", 0.25], ["Sb", "2d", "2/3", "1/3", 0.25], ["O", "12i", 0.0151, 0.3814, 0.6445]], "relaxed_in": "r²SCAN", "starting_structure": "a calculated one from the Alexandria database"}, "ground_state": {"method": "r²SCAN", "program": "dft", "energy_above_hull_meV_per_atom": 14, "magnetic_order": "none"}, "notes_on_the_results": {"notes": ["Of the 6.15 that the ions add to the mean permittivity, 1.36 comes from the vibration at 482 cm⁻¹ (kinetic energy 89% O), 1.08 from that at 124 cm⁻¹ (83% Sr) and 0.97 from that at 252 cm⁻¹ (43% O, 38% Bi and 18% Sb). The lowest vibration that adds 0.1 or more is at 116 cm⁻¹ (49% Sb, 38% Bi and 13% O), and adds 0.19. The polar vibrations' mean frequency, weighted by what each adds and taken over inverse squares, is 188 cm⁻¹.", "The lowest optical vibration's kinetic energy is 51% Bi, 28% Sb and 21% O, and the highest one's 99% O.", "The structure's symmetry forbids piezoelectricity."]}, "run_times": {"this_property": ["r²SCAN DFPT Γ-point phonons, permittivity and Born charges with their ground state (18 atoms, 75 k-points, further k-points of its own for the field's response): 39 s on 16 vCPUs (AMD EPYC)."]}}